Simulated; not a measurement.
{"material": "amorphous Ca₀.₆La₀.₄O₁.₂ on Si", "family": "amorphous insulators on silicon, germanium and other cubic channels", "design": {"channel": "Si", "host": "Ca", "guest": "La", "share": 0.4, "nitrogen": 0}, "what": "one periodic stack of amorphous Ca₀.₆La₀.₄O₁.₂ and Si(001), with two interfaces", "formula": "Ca30La20O76Si88", "method": "A stack is periodic, with two abrupt interfaces on Si(001), and has no native oxide, interlayer, hydrogen or fixed charge. The insulator has just enough extra anions to take the electrons of the faces' cut bonds. The insulator was melted and quenched between the faces by the learned potential PET-MAD, with every mass set to 25 u, under restraints that keep the channel whole, its back bonds free of anions, the anions apart and the film unpolarised. Then r²SCAN relaxed it for up to about eight steps at one k-point, with the channel's inner planes held, and lined up the two sides by the potentials at their atoms. The insulator's edges are medians over 6 cells of the glass alone, which PET-MAD quenched and r²SCAN relaxed. They are from PBE0 with 1/ε∞ of exact exchange, in one snapshot of PET-MAD's zero-point and 300 K vibrations. The channel's edges are HSE06's at r²SCAN's lattice, with the valence edge raised as spin–orbit coupling raises r²SCAN's. The code is our DFT code, but for the channel's lattice and spin–orbit shift and the glass's ε∞, which are VASP's.", "check_against_measurements": {"summary": "This method failed its check, against internal photoemission from one group on 12 channels and photoemission from seven groups on silicon. Between channels, a change in the insulator's conduction edge over the channel's valence edge was 0.68 eV off (root mean square), where 0.5 was allowed and predicting no change gives 0.70. A change of insulator was 0.69 eV off for electrons, against 0.64, and 0.87 for holes, against 0.92. Without silica, both were about twice as far off as predicting no change. Against internal photoemission, the conduction edges of insulators other than silica lay 0.5 eV too low on silicon, on average, and 0.5 eV too high on germanium. Barriers for holes were 0.7 eV too high on average, and Al₂O₃'s and HfO₂'s on silicon 0.9 to 2.3 eV too high. Nine of the alloy channels weren't compared, SiGe among them. The channel's gap, which the barrier for electrons subtracts, is unchecked, as are the density, the permittivity and the bonds.", "properties": {}}, "caveats": ["The potential feels no long-range field, and it sets where the ions near the interface end up, and so the interface's dipole. Melting eight pairs again in r²SCAN moved their mean barriers by up to 0.7 eV, and the standard errors leave that out.", "A stack has a gap if r²SCAN gives it over 0.3 eV at its one k-point. The others are averaged in, and the mean is unsound if they are the majority.", "By our own rule, a cell is partly crystallised if its cations' strongest Bragg peak is over half a perfect crystal's. Glassy ones have 0.15 to 0.4 of it, and some lie between.", "The hybrid's gaps of these glasses can miss those of real films by about 2 eV either way. Silica's is 9.9 eV against a measured 8.9 (Afanas'ev and Stesmans, 2000)."], "this_stack": {"electron_barrier_ev": 1.613, "hole_barrier_ev": 1.952, "r2scan_gap_at_one_k_point_ev": 1.196}, "mean_of_all_stacks": {"electron_barrier_ev": 1.303, "hole_barrier_ev": 2.262, "percent_with_a_gap": 100.0}, "partly_crystallised": false, "strongest_bragg_peak_of_the_cations": 0.183, "mean_atom_of_the_channel_faces": {"bonds_to_insulator_anions": 2.0, "bonds_to_insulator_cations": 0.0, "bonds_along_the_face": 0.0, "share_with_under_four_bonds": 0.0}, "largest_force_left_ev_angstrom": 0.023, "quench_ps": 13.8, "structure_from_learned_potential": {"lattice_angstrom": [[10.88, 0.0, 0.0], [0.0, 10.88, 0.0], [0.0, 0.0, 33.639]], "sites_fractional": [["Si", 0.9896, 0.9668, 0.4045], ["Si", 0.2789, 0.2647, 0.4056], ["Si", 0.0335, 0.5154, 0.4096], ["Si", 0.2401, 0.7212, 0.4038], ["Si", 0.5306, 0.014, 0.3999], ["Si", 0.7328, 0.2258, 0.4056], ["Si", 0.4912, 0.4659, 0.4067], ["Si", 0.7764, 0.7639, 0.4026], ["Si", 0.1335, 0.3743, 0.3665], ["Si", 0.3802, 0.1228, 0.3639], ["Si", 0.1287, 0.8629, 0.3633], ["Si", 0.3851, 0.6149, 0.3657], ["Si", 0.6273, 0.3645, 0.3637], ["Si", 0.8843, 0.1226, 0.3673], ["Si", 0.636, 0.8709, 0.3612], ["Si", 0.8863, 0.6169, 0.3664], ["Si", 0.0032, 0.2515, 0.3257], ["Si", 0.25, 0.9981, 0.3243], ["Si", 0.9992, 0.7454, 0.3229], ["Si", 0.2526, 0.4997, 0.324], ["Si", 0.4996, 0.2487, 0.3223], ["Si", 0.7571, 0.0047, 0.3233], ["Si", 0.5006, 0.7481, 0.324], ["Si", 0.7516, 0.4987, 0.3252], ["Si", 0.125, 0.125, 0.283], ["Si", 0.375, 0.375, 0.283], ["Si", 0.125, 0.625, 0.283], ["Si", 0.375, 0.875, 0.283], ["Si", 0.625, 0.125, 0.283], ["Si", 0.875, 0.375, 0.283], ["Si", 0.625, 0.625, 0.283], ["Si", 0.875, 0.875, 0.283], ["Si", 0.0, 0.0, 0.2426], ["Si", 0.25, 0.25, 0.2426], ["Si", 0.0, 0.5, 0.2426], ["Si", 0.25, 0.75, 0.2426], ["Si", 0.5, 0.0, 0.2426], ["Si", 0.75, 0.25, 0.2426], ["Si", 0.5, 0.5, 0.2426], ["Si", 0.75, 0.75, 0.2426], ["Si", 0.125, 0.375, 0.2021], ["Si", 0.375, 0.125, 0.2021], ["Si", 0.125, 0.875, 0.2021], ["Si", 0.375, 0.625, 0.2021], ["Si", 0.625, 0.375, 0.2021], ["Si", 0.875, 0.125, 0.2021], ["Si", 0.625, 0.875, 0.2021], ["Si", 0.875, 0.625, 0.2021], ["Si", 0.0, 0.25, 0.1617], ["Si", 0.25, 0.0, 0.1617], ["Si", 0.0, 0.75, 0.1617], ["Si", 0.25, 0.5, 0.1617], ["Si", 0.5, 0.25, 0.1617], ["Si", 0.75, 0.0, 0.1617], ["Si", 0.5, 0.75, 0.1617], ["Si", 0.75, 0.5, 0.1617], ["Si", 0.125, 0.125, 0.1213], ["Si", 0.375, 0.375, 0.1213], ["Si", 0.125, 0.625, 0.1213], ["Si", 0.375, 0.875, 0.1213], ["Si", 0.625, 0.125, 0.1213], ["Si", 0.875, 0.375, 0.1213], ["Si", 0.625, 0.625, 0.1213], ["Si", 0.875, 0.875, 0.1213], ["Si", 0.9981, 0.0022, 0.079], ["Si", 0.2508, 0.25, 0.081], ["Si", 0.9987, 0.5006, 0.082], ["Si", 0.2477, 0.7545, 0.0805], ["Si", 0.5014, 1.0, 0.0813], ["Si", 0.7488, 0.2523, 0.0813], ["Si", 0.5035, 0.4972, 0.0792], ["Si", 0.7509, 0.749, 0.0804], ["Si", 0.1234, 0.3758, 0.0424], ["Si", 0.3781, 0.1271, 0.0408], ["Si", 0.1221, 0.8769, 0.0373], ["Si", 0.3784, 0.63, 0.0413], ["Si", 0.6324, 0.373, 0.037], ["Si", 0.872, 0.1334, 0.0397], ["Si", 0.6325, 0.8806, 0.0407], ["Si", 0.8755, 0.6224, 0.0405], ["Si", 0.9849, 0.2711, 0.9997], ["Si", 0.2725, 0.9861, 0.9999], ["Si", 0.0144, 0.726, 0.9992], ["Si", 0.2283, 0.5239, 0.0049], ["Si", 0.524, 0.224, 0.9985], ["Si", 0.7357, 0.0238, 0.9988], ["Si", 0.4876, 0.7763, 0.0024], ["Si", 0.7821, 0.4802, 0.9967], ["O", 0.5183, 0.9332, 0.6907], ["La", 0.2812, 0.991, 0.4649], ["O", 0.1132, 0.8138, 0.7982], ["O", 0.028, 0.5762, 0.6435], ["Ca", 0.0058, 0.4723, 0.5876], ["Ca", 0.5321, 0.7143, 0.5642], ["La", 0.6562, 0.3054, 0.7764], ["O", 0.9481, 0.4357, 0.8634], ["Ca", 0.6894, 0.9295, 0.4678], ["O", 0.6599, 0.0909, 0.7877], ["O", 0.2293, 0.2011, 0.4459], ["Ca", 0.0064, 0.9972, 0.5074], ["O", 0.6299, 0.9335, 0.8882], ["La", 0.5706, 0.6792, 0.824], ["O", 0.7127, 0.7188, 0.4437], ["O", 0.3617, 0.0645, 0.7526], ["La", 0.3851, 0.3942, 0.8479], ["Ca", 0.6855, 0.3172, 0.5939], ["Ca", 0.2176, 0.6756, 0.5002], ["La", 0.0073, 0.9835, 0.9295], ["O", 0.667, 0.5661, 0.6642], ["O", 0.5346, 0.7407, 0.9575], ["O", 0.3587, 0.9102, 0.867], ["O", 0.3569, 0.7243, 0.6042], ["O", 0.9652, 0.1068, 0.8783], ["O", 0.3323, 0.2265, 0.6686], ["O", 0.8488, 0.7732, 0.7008], ["O", 0.8927, 0.3831, 0.9833], ["La", 0.4538, 0.065, 0.8181], ["Ca", 0.2045, 0.6841, 0.6525], ["O", 0.2724, 0.7246, 0.7153], ["O", 0.1374, 0.529, 0.5366], ["O", 0.4996, 0.3514, 0.7338], ["O", 0.5263, 0.5122, 0.8878], ["O", 0.4895, 0.4073, 0.5877], ["O", 0.8142, 0.0148, 0.5077], ["O", 0.1722, 0.3525, 0.6005], ["Ca", 0.7574, 0.7785, 0.924], ["O", 0.9824, 0.4644, 0.4511], ["O", 0.3401, 0.5184, 0.6644], ["O", 0.0679, 0.996, 0.4443], ["O", 0.0134, 0.199, 0.5261], ["La", 0.0641, 0.7449, 0.7354], ["O", 0.2823, 0.4687, 0.9639], ["Ca", 0.6668, 0.012, 0.6477], ["O", 0.6791, 0.5082, 0.8006], ["La", 0.458, 0.9412, 0.9207], ["Ca", 0.7727, 0.5007, 0.4632], ["Ca", 0.7384, 0.4633, 0.8675], ["O", 0.5571, 0.2693, 0.8388], ["La", 0.1709, 0.3786, 0.6703], ["O", 0.0446, 0.2146, 0.7891], ["O", 0.1907, 0.8871, 0.5171], ["O", 0.1188, 0.8699, 0.6424], ["La", 0.7837, 0.0255, 0.8518], ["O", 0.8216, 0.3756, 0.7321], ["O", 0.9596, 0.7644, 0.957], ["O", 0.8981, 0.8725, 0.8846], ["La", 0.0158, 0.1605, 0.5983], ["La", 0.2181, 0.0343, 0.6752], ["O", 0.0769, 0.9566, 0.7239], ["O", 0.0515, 0.171, 0.6683], ["O", 0.6264, 0.223, 0.6533], ["O", 0.8721, 0.876, 0.4182], ["Ca", 0.512, 0.401, 0.6628], ["O", 0.2949, 0.215, 0.8255], ["La", 0.5131, 0.7223, 0.664], ["Ca", 0.2532, 0.2586, 0.9488], ["La", 0.0727, 0.5119, 0.913], ["Ca", 0.832, 0.2475, 0.6785], ["Ca", 0.939, 0.9568, 0.6727], ["O", 0.5556, 0.509, 0.4478], ["O", 0.7655, 0.2932, 0.4464], ["O", 0.6161, 0.1103, 0.9844], ["O", 0.4833, 0.9509, 0.4412], ["O", 0.8543, 0.9033, 0.7993], ["O", 0.4654, 0.2821, 0.9584], ["La", 0.7076, 0.92, 0.7482], ["Ca", 0.6979, 0.9817, 0.5594], ["O", 0.4109, 0.6009, 0.5194], ["O", 0.7779, 0.0543, 0.702], ["O", 0.2139, 0.3642, 0.893], ["O", 0.3281, 0.2845, 0.5266], ["O", 0.1822, 0.4199, 0.7398], ["La", 0.7475, 0.581, 0.7327], ["Ca", 0.2347, 0.2306, 0.7632], ["O", 0.584, 0.8409, 0.5172], ["O", 0.5539, 0.6857, 0.7346], ["O", 0.1387, 0.6217, 0.4228], ["O", 0.8486, 0.0237, 0.6114], ["Ca", 0.8007, 0.227, 0.5097], ["O", 0.7246, 0.5341, 0.9559], ["Ca", 0.8278, 0.6827, 0.6421], ["O", 0.6387, 0.109, 0.4175], ["Ca", 0.2587, 0.7484, 0.8383], ["O", 0.7465, 0.6657, 0.8666], ["O", 0.1206, 0.6195, 0.9889], ["O", 0.3778, 0.5878, 0.8115], ["Ca", 0.4902, 0.153, 0.7051], ["O", 0.0515, 0.2087, 0.9622], ["O", 0.7264, 0.4291, 0.5236], ["Ca", 0.4029, 0.8574, 0.7433], ["Ca", 0.347, 0.2301, 0.5934], ["La", 0.5047, 0.5095, 0.9506], ["O", 0.8851, 0.3219, 0.6122], ["La", 0.1478, 0.34, 0.5015], ["Ca", 0.9922, 0.4076, 0.7706], ["O", 0.2264, 0.0701, 0.6032], ["O", 0.5302, 0.8683, 0.7953], ["O", 0.9353, 0.612, 0.7713], ["O", 0.8043, 0.9723, 0.9602], ["Ca", 0.365, 0.5394, 0.7402], ["Ca", 0.0358, 0.0082, 0.7858], ["Ca", 0.0771, 0.2566, 0.853], ["La", 0.5165, 0.3807, 0.5167], ["Ca", 0.313, 0.5173, 0.5804], ["O", 0.3807, 0.3693, 0.4206], ["Ca", 0.5057, 0.7112, 0.4682], ["Ca", 0.2293, 0.881, 0.5844], ["O", 0.6323, 0.1828, 0.5474], ["La", 0.9384, 0.7176, 0.8358], ["O", 0.2493, 0.0371, 0.9549], ["O", 0.1167, 0.6653, 0.8758], ["O", 0.6491, 0.8071, 0.6154], ["O", 0.301, 0.7761, 0.4446], ["O", 0.3788, 0.8784, 0.9914]]}, "structure_after_r2scan": {"lattice_angstrom": [[10.88, 0.0, 0.0], [0.0, 10.88, 0.0], [0.0, 0.0, 33.639]], "sites_fractional": [["Si", 0.9848, 0.9685, 0.403], ["Si", 0.2738, 0.2671, 0.4054], ["Si", 0.0261, 0.5182, 0.4081], ["Si", 0.2338, 0.7235, 0.4031], ["Si", 0.5253, 0.0148, 0.3995], ["Si", 0.728, 0.2263, 0.4051], ["Si", 0.486, 0.4685, 0.4056], ["Si", 0.7722, 0.7658, 0.4022], ["Si", 0.129, 0.3752, 0.3664], ["Si", 0.3757, 0.1245, 0.3637], ["Si", 0.1249, 0.8646, 0.3626], ["Si", 0.3807, 0.6176, 0.3655], ["Si", 0.6242, 0.3662, 0.3634], ["Si", 0.8801, 0.1239, 0.3668], ["Si", 0.6323, 0.8725, 0.3609], ["Si", 0.8815, 0.6192, 0.3655], ["Si", 0.0016, 0.2509, 0.3252], ["Si", 0.2488, 0.9978, 0.3239], ["Si", 0.9977, 0.7452, 0.3223], ["Si", 0.2506, 0.4989, 0.3239], ["Si", 0.4983, 0.2483, 0.3221], ["Si", 0.7555, 0.0042, 0.3229], ["Si", 0.4993, 0.7478, 0.3237], ["Si", 0.7498, 0.4982, 0.3246], ["Si", 0.125, 0.125, 0.283], ["Si", 0.375, 0.375, 0.283], ["Si", 0.125, 0.625, 0.283], ["Si", 0.375, 0.875, 0.283], ["Si", 0.625, 0.125, 0.283], ["Si", 0.875, 0.375, 0.283], ["Si", 0.625, 0.625, 0.283], ["Si", 0.875, 0.875, 0.283], ["Si", 0.0, 0.0, 0.2426], ["Si", 0.25, 0.25, 0.2426], ["Si", 0.0, 0.5, 0.2426], ["Si", 0.25, 0.75, 0.2426], ["Si", 0.5, 0.0, 0.2426], ["Si", 0.75, 0.25, 0.2426], ["Si", 0.5, 0.5, 0.2426], ["Si", 0.75, 0.75, 0.2426], ["Si", 0.125, 0.375, 0.2021], ["Si", 0.375, 0.125, 0.2021], ["Si", 0.125, 0.875, 0.2021], ["Si", 0.375, 0.625, 0.2021], ["Si", 0.625, 0.375, 0.2021], ["Si", 0.875, 0.125, 0.2021], ["Si", 0.625, 0.875, 0.2021], ["Si", 0.875, 0.625, 0.2021], ["Si", 0.0, 0.25, 0.1617], ["Si", 0.25, 0.0, 0.1617], ["Si", 0.0, 0.75, 0.1617], ["Si", 0.25, 0.5, 0.1617], ["Si", 0.5, 0.25, 0.1617], ["Si", 0.75, 0.0, 0.1617], ["Si", 0.5, 0.75, 0.1617], ["Si", 0.75, 0.5, 0.1617], ["Si", 0.125, 0.125, 0.1213], ["Si", 0.375, 0.375, 0.1213], ["Si", 0.125, 0.625, 0.1213], ["Si", 0.375, 0.875, 0.1213], ["Si", 0.625, 0.125, 0.1213], ["Si", 0.875, 0.375, 0.1213], ["Si", 0.625, 0.625, 0.1213], ["Si", 0.875, 0.875, 0.1213], ["Si", 0.9958, 0.0037, 0.0795], ["Si", 0.2482, 0.2527, 0.0809], ["Si", 0.9965, 0.5023, 0.0818], ["Si", 0.2453, 0.7562, 0.0807], ["Si", 0.4994, 0.0015, 0.0815], ["Si", 0.747, 0.2535, 0.0813], ["Si", 0.5008, 0.4993, 0.0794], ["Si", 0.7486, 0.751, 0.0803], ["Si", 0.1199, 0.3773, 0.0417], ["Si", 0.3747, 0.1285, 0.0414], ["Si", 0.1171, 0.878, 0.038], ["Si", 0.3738, 0.6306, 0.0413], ["Si", 0.6273, 0.3744, 0.0376], ["Si", 0.8691, 0.133, 0.0399], ["Si", 0.6282, 0.8819, 0.0404], ["Si", 0.8722, 0.6246, 0.0404], ["Si", 0.9783, 0.2731, 0.9995], ["Si", 0.2656, 0.9893, 0.0013], ["Si", 0.0094, 0.7294, 0.9987], ["Si", 0.2228, 0.5272, 0.004], ["Si", 0.517, 0.2268, 0.9987], ["Si", 0.7293, 0.0269, 0.9987], ["Si", 0.4802, 0.7794, 0.0027], ["Si", 0.7755, 0.4827, 0.9973], ["O", 0.4707, 0.9528, 0.6862], ["La", 0.2744, 0.9977, 0.4651], ["O", 0.0887, 0.8258, 0.7964], ["O", 0.9948, 0.5905, 0.6404], ["Ca", 0.9751, 0.483, 0.5853], ["Ca", 0.5063, 0.7224, 0.5639], ["La", 0.6247, 0.3193, 0.775], ["O", 0.9263, 0.4509, 0.8601], ["Ca", 0.6808, 0.9274, 0.468], ["O", 0.6296, 0.1046, 0.7872], ["O", 0.2236, 0.2074, 0.4463], ["Ca", 0.9931, 0.0128, 0.5048], ["O", 0.6086, 0.9366, 0.8876], ["La", 0.546, 0.696, 0.8241], ["O", 0.7078, 0.7202, 0.4431], ["O", 0.3319, 0.0797, 0.7526], ["La", 0.3592, 0.4141, 0.8468], ["Ca", 0.6586, 0.3235, 0.5935], ["Ca", 0.201, 0.6869, 0.5002], ["La", 0.9937, 0.9909, 0.9266], ["O", 0.6322, 0.5818, 0.6632], ["O", 0.5256, 0.7435, 0.9577], ["O", 0.3282, 0.9321, 0.8682], ["O", 0.3277, 0.737, 0.6017], ["O", 0.9464, 0.1147, 0.8755], ["O", 0.2977, 0.2411, 0.6692], ["O", 0.8211, 0.7829, 0.6991], ["O", 0.885, 0.3847, 0.9839], ["La", 0.4243, 0.0828, 0.8179], ["Ca", 0.172, 0.6969, 0.6498], ["O", 0.2469, 0.7394, 0.7117], ["O", 0.1114, 0.5427, 0.5351], ["O", 0.4651, 0.37, 0.7335], ["O", 0.5038, 0.5303, 0.8868], ["O", 0.4664, 0.4213, 0.5874], ["O", 0.7998, 0.0176, 0.5085], ["O", 0.1418, 0.3639, 0.5987], ["Ca", 0.7421, 0.7838, 0.9237], ["O", 0.9725, 0.4695, 0.4496], ["O", 0.3045, 0.5295, 0.6601], ["O", 0.0614, 0.003, 0.4426], ["O", 0.9888, 0.2115, 0.5251], ["La", 0.0358, 0.756, 0.7335], ["O", 0.2779, 0.4725, 0.9632], ["Ca", 0.63, 0.0297, 0.6461], ["O", 0.6504, 0.5236, 0.7988], ["La", 0.4379, 0.9451, 0.9205], ["Ca", 0.7617, 0.5018, 0.4631], ["Ca", 0.7131, 0.4737, 0.8641], ["O", 0.5303, 0.2884, 0.8387], ["La", 0.1353, 0.3904, 0.6688], ["O", 0.0189, 0.2269, 0.7868], ["O", 0.1759, 0.8992, 0.5156], ["O", 0.0872, 0.8839, 0.6397], ["La", 0.7614, 0.0306, 0.8511], ["O", 0.7904, 0.3867, 0.7312], ["O", 0.9528, 0.7688, 0.9568], ["O", 0.8793, 0.8796, 0.8835], ["La", 0.987, 0.1703, 0.598], ["La", 0.19, 0.0436, 0.6742], ["O", 0.0458, 0.9668, 0.7225], ["O", 0.0199, 0.1809, 0.6677], ["O", 0.5936, 0.2391, 0.653], ["O", 0.8694, 0.8764, 0.4176], ["Ca", 0.4806, 0.4179, 0.6615], ["O", 0.2676, 0.239, 0.8226], ["La", 0.4808, 0.7415, 0.663], ["Ca", 0.2411, 0.2655, 0.9476], ["La", 0.0493, 0.5207, 0.9112], ["Ca", 0.8018, 0.2569, 0.6781], ["Ca", 0.9061, 0.9677, 0.6715], ["O", 0.5474, 0.5137, 0.4469], ["O", 0.7602, 0.2942, 0.4459], ["O", 0.6131, 0.117, 0.9845], ["O", 0.4768, 0.9504, 0.4403], ["O", 0.825, 0.9102, 0.7977], ["O", 0.4555, 0.2837, 0.959], ["La", 0.675, 0.9313, 0.7478], ["Ca", 0.6777, 0.985, 0.5596], ["O", 0.3923, 0.6075, 0.5178], ["O", 0.7409, 0.0634, 0.7005], ["O", 0.1899, 0.373, 0.8929], ["O", 0.3056, 0.303, 0.5275], ["O", 0.1485, 0.4408, 0.7381], ["La", 0.718, 0.5952, 0.7308], ["Ca", 0.2082, 0.2488, 0.7604], ["O", 0.5712, 0.8405, 0.516], ["O", 0.5362, 0.7186, 0.7333], ["O", 0.132, 0.6231, 0.4211], ["O", 0.8156, 0.0388, 0.6114], ["Ca", 0.7761, 0.2295, 0.5103], ["O", 0.7177, 0.5377, 0.9567], ["Ca", 0.7953, 0.6943, 0.6403], ["O", 0.6329, 0.1103, 0.4169], ["Ca", 0.2349, 0.7672, 0.837], ["O", 0.726, 0.6748, 0.8659], ["O", 0.116, 0.6238, 0.9881], ["O", 0.3522, 0.6068, 0.8095], ["Ca", 0.4575, 0.1687, 0.7044], ["O", 0.0407, 0.2115, 0.9612], ["O", 0.7067, 0.4324, 0.5231], ["Ca", 0.3705, 0.8732, 0.743], ["Ca", 0.3195, 0.2437, 0.5937], ["La", 0.497, 0.5143, 0.9498], ["O", 0.8578, 0.3332, 0.612], ["La", 0.1239, 0.3526, 0.5014], ["Ca", 0.9609, 0.4204, 0.7701], ["O", 0.2014, 0.0837, 0.6022], ["O", 0.4931, 0.8843, 0.7964], ["O", 0.9071, 0.6245, 0.7693], ["O", 0.7943, 0.9759, 0.9594], ["Ca", 0.3292, 0.5537, 0.7394], ["Ca", 0.0079, 0.0197, 0.7841], ["Ca", 0.0577, 0.2667, 0.8505], ["La", 0.4924, 0.3961, 0.5168], ["Ca", 0.2854, 0.5267, 0.5808], ["O", 0.3776, 0.3703, 0.4194], ["Ca", 0.4937, 0.7144, 0.4671], ["Ca", 0.2038, 0.8957, 0.5832], ["O", 0.6071, 0.1843, 0.5478], ["La", 0.9166, 0.7222, 0.834], ["O", 0.2387, 0.0418, 0.9568], ["O", 0.098, 0.6729, 0.8737], ["O", 0.6197, 0.8215, 0.614], ["O", 0.2907, 0.78, 0.4442], ["O", 0.3706, 0.8806, 0.9921]]}, "definitions": "The barrier for holes is the channel's valence edge less the insulator's, and that for electrons is the insulator's conduction edge less the channel's. By our own rule, the glass's valence edge passes over one filled level for every 20 anions, which in oxides usually puts it 0.2 to 0.7 eV under the highest, and with nitrogen can put it further. Its conduction edge passes over up to as many empty levels that are spread over fewer than ten atoms.", "run_times": ["r²SCAN and HSE06 on the channel's crystal in our DFT code (8 atoms): 26 s on 16 vCPUs (Intel Xeon).", "melt, quench and vibrations of the glass with PET-MAD, 6 runs (99 atoms): 1,885 to 1,964 s each on 4 vCPUs (AMD EPYC).", "r²SCAN relaxation of the glass in our DFT code, 6 runs (99 atoms): 185 to 927 s each on 16 vCPUs (AMD EPYC, Intel Xeon).", "levels of the glass in our DFT code, once with HSE06 and twice with dielectric-dependent PBE0, 6 runs (99 atoms): 221 to 698 s each on 16 vCPUs (AMD EPYC).", "melt and quench of the insulator on the channel with PET-MAD, 10 runs (214 atoms): 634 to 1,375 s each on 16 vCPUs (AMD EPYC, Intel Xeon).", "r²SCAN relaxation of the stack in our DFT code, 10 runs (214 atoms): 192 to 502 s each on 16 vCPUs (AMD EPYC, Intel Xeon)."]}